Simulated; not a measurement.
{"formula": "CdZnSn2As4", "space_group": "I-4", "property": "Mössbauer parameters", "of": {"nucleus": "119Sn"}, "method": {"name": "r²SCAN+rVV10", "program": "dft", "known_error": "In our tests its isomer shifts missed 27 measured ones by 0.12 mm/s on average, and its splittings were typically a quarter off, and too large for tin(II)."}, "notes": ["The parameters are for atoms at rest. The splitting has the sign of eQVzz, for the excited nucleus's tabulated quadrupole moment Q of −132 mb (Stone, IAEA, INDC(NDS)-0833, 2021). A site's number counts its element's sites in the structure's order.", "The isomer shift is against CaSnO₃ or SnO₂, from the density at the nucleus by a straight line that is fitted to measured shifts. How well it ranks similar crystals hasn't been tested.", "Spin–orbit coupling is left out, which can move the gradients at and beside Sn. In our tests it moved some heavy elements' by next to nothing, and Bi's in Bi₂Se₃ by over half.", "The remaining notes are on the crystal's structure and ground state.", "The ground state's two gaps alone don't show whether spin–orbit coupling has inverted the bands."], "caution": "The crystal's structure or ground state is in some doubt; see the notes after the results.", "structure": {"cell": {"a": 5.968, "c": 11.878}, "sites": [["Cd", "2a", 0, 0, 0], ["Zn", "2c", 0, 0.5, 0.25], ["Sn", "2b", 0, 0, 0.5], ["Sn", "2d", 0, 0.5, 0.75], ["As", "8g", 0.2377, 0.2601, 0.3698]], "relaxed_in": "r²SCAN+rVV10", "starting_structure": "a calculated one from the Open Quantum Materials Database"}, "values": {"sites": {"Sn1": {"isomer_shift_mm_per_s": 1.79, "quadrupole_splitting_mm_per_s": 0.12, "Vzz_1e21_V_per_m2": -1.4, "asymmetry": 0, "Vzz_axis": "along c"}, "Sn2": {"isomer_shift_mm_per_s": 1.81, "quadrupole_splitting_mm_per_s": -0.16, "Vzz_1e21_V_per_m2": 1.88, "asymmetry": 0, "Vzz_axis": "along c"}}, "mean_isomer_shift_mm_per_s": 1.8}, "ground_state": {"method": "r²SCAN+rVV10", "program": "dft", "energy_above_hull_meV_per_atom": 6, "magnetic_order": "none"}, "notes_on_the_results": {"notes": ["By Löwdin's projections, Sn1's valence shell holds 1.30 s and 2.22 p electrons, of which the p orbital along the axis of Vzz holds 0.75 electrons, and the two across it 0.74 each on average; Sn2's valence shell holds 1.31 s and 2.20 p electrons, of which the p orbital along the axis of Vzz holds 0.72 electrons, and the two across it 0.74 each on average. These counts move charge from anions to cations, so they compare only between sites with like neighbours, and to about 0.03 electron. So small an imbalance says little about the gradient. In a few test crystals an s electron was worth about +3.6 mm/s of shift, and a p electron −0.4.", "The remaining notes are on the crystal's structure and ground state.", "In r²SCAN+rVV10, a gap as narrow as this crystal's is often half the real one, or less."]}, "run_times": {"this_property": ["r²SCAN+rVV10 single point with electric field gradients (8 atoms, 200 k-points): 14 s on 4 vCPUs (AMD EPYC).", "r²SCAN+rVV10 single point (8 atoms, 200 k-points): 17 s on 4 vCPUs (AMD EPYC).", "Together these used 2.1 vCPU-minutes."]}}